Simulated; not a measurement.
{"formula": "Ba2LaRuO6", "space_group": "R-3", "property": "magnetic ground state among collinear orders", "method": {"name": "r²SCAN", "program": "dft", "known_error": "On insulators without a U in our tests, it told rightly whether a magnet has a net moment or is an antiferromagnet in 124 of 135, missed measured ordered moments by 0.4 μB on average, and gave an order to 9 of 22 that really have none. Its competing phases and elements may have used one too. Put on one zero, their energies agreed within 0.13 meV per atom in nine of ten, but about one magnetic run in fifty ended in another state."}, "notes": ["The moments are spins alone, and a site's is that within a sphere whose radius is about 0.4 of its atom's shortest bond. That holds only a third to three quarters of a 4d or 5d ion's spin.", "A measured crystal that otherwise matches it is reported with a distortion to a lower symmetry, which the calculated one lacks."], "caution": "Some of these results are doubtful; see the notes after them.", "structure": {"cell": {"a": 6.085, "c": 14.678}, "sites": [["Ba", "6c", 0, 0, 0.2519], ["La", "3a", 0, 0, 0], ["Ru", "3b", 0, 0, 0.5], ["O", "18f", 0.0334, 0.4721, 0.2434]], "relaxed_in": "r²SCAN", "starting_structure": "a calculated one from the Materials Project"}, "values": {"magnetic_order": "antiferromagnetic", "kind_of_order_is_decided_in_this_method": true, "net_moment_μB_per_formula_unit": 0.0, "site_moments_μB": {"Ru": [1.61, -1.61], "O": [0.1, -0.1]}, "list_of_orders": [{"order": "the ground state's order (spins opposed in 2/3 of the Ru–Ru pairs at 6.02 Å)", "energy_meV_per_magnetic_atom": -33}, {"order": "spins opposed in all of the Ru–Ru pairs at 6.02 Å", "energy_meV_per_magnetic_atom": -29}, {"order": "spins opposed in 1/3 of the Ru–Ru pairs at 6.02 Å", "energy_meV_per_magnetic_atom": -25}, {"order": "parallel spins", "energy_meV_per_magnetic_atom": 0}]}, "measured": ["The measured magnetic order is antiferromagnetic, in a type IIIa pattern, by neutron diffraction, at low temperature, for the crystal whose published structure has space group C2/m (quoted by Thompson et al., Physical Review B, 2016).", "The measured ordered moment of its Ru atoms is 1.96 ± 0.1 μB, by neutron diffraction, for the crystal whose published structure has space group C2/m (quoted by Thompson et al., Physical Review B, 2016).", "A real order can be non-collinear, or repeat over a longer distance than any of the few arrangements that are calculated.", "An ordered moment that is measured by neutrons includes the orbital part, and in an antiferromagnet is lowered by zero-point fluctuations of the spins, while a calculated one is the spin within a sphere."], "ground_state": {"method": "r²SCAN", "program": "dft", "energy_above_hull_meV_per_atom": 0}, "notes_on_the_results": {"notes": ["By their coarse meshes of k-points, the list's energies can be several meV off.", "Spins are opposed in 2/3 of the Ru–Ru pairs at 6.02 Å and in 2/3 at 6.09 Å. The spins form alternating (012) layers, 4.3 Å apart.", "This is the lowest state found from five collinear starts. The list's distances and energies, per Ru, are from rougher runs with fewer k-points, on the structure relaxed from parallel spins. With the full k-points, and relaxed only where that promised a gain, this state lies 33 meV per Ru below parallel spins. Relaxing this order promised next to no gain, so its structure is the one to which the parallel start relaxed. The list leaves out the state without moments, which lies at +1034.", "Without a U, the gap in r²SCAN of a compound with moments on an open d shell can be several times too narrow.", "The ground state leaves out spin–orbit coupling, which is strong on Ru, and can change or remove the moments, and with them the order and any gap."]}}